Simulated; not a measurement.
{"molecule": "Co(allyl)", "what": "How (allyl)cobalt ionises, takes up an electron and breaks into ions, in the gas", "formula": "C3H5Co", "ligands": {"allyl": "allyl"}, "about": "Each species is calculated as one molecule in vacuum, in its lowest form found. Molecules are chosen to fill series, and some have never been made.", "series": ["The ions of M(allyl), in the gas", "The ions of CoX, in the gas", "The ions of Co(allyl)(CO)ₙ, in the gas", "Ions by the loss of allyl from M(allyl), in the gas", "Ions by the loss of X from CoX, in the gas", "Ions by the loss of allyl from Co(allyl)(CO)ₙ, in the gas"], "method": {"program": "PySCF 2.15.1, with density fitting. Our own code converges most of its orbitals, by direct minimisation, moves the atoms, and does some of its sums in a faster order.", "structures": "Relaxed in ωB97X-D3(BJ) and def2-TZVP (def2-SVP on C and H past 12 atoms), with core potentials beyond Kr, and with diffuse s and p functions for an anion. Differences of its forces gave the harmonic vibrations. Hirshfeld's charges and spins rest on spherical, spin-restricted Hartree–Fock atoms in their ground configurations, with fractional fillings.", "search": "A neutral's shapes, conformers and spins were searched with the learned potential OrbMol-v2, and then with DFT. Each ion was relaxed in its likely spins, first in def2-SVP, from the neutral's structure, from forms that the potential proposed and, with up to 8 atoms, from stretched and bent ones. It's the lowest form that any start reached, even if its bonds changed. Other isomers weren't searched for, and may lie lower.", "energies": "Differences of single points on those structures, with all electrons and scalar relativity (X2C), in x2c-TZVPPall with diffuse s, p and d functions (on H, x2c-TZVPall with a diffuse s). Each electronic state is the lowest found in ωB97X-D3(BJ), and the other methods start from it. Open shells are unrestricted, and so is a singlet where that was found to lower it. The main method is ωB97M-V, whose VV10 term is added after convergence, and B2GP-PLYP is a double hybrid. Each species has the spin that is lowest in ωB97M-V, unless all three other functionals put another lower. PBE0, and r²SCAN more so, tend to spread a hole or an extra electron too widely, which makes such ions too stable. An anion counts only if it holds its electron, in ωB97M-V and at its own structure, since the energy of one that doesn't depends on the basis.", "CCSD(T)": "On BHandHLYP's determinant of the same state, in x2c-QZVPPall with diffuse s to f functions (on H, x2c-TZVPPall with diffuse s and p). The empty orbitals are cut to the natural ones with fillings over about 10⁻⁴, and MP2 adds the rest. The valence is correlated, with the outer core of groups 1 to 12 and the filled d shell of groups 13 and 14. It isn't extrapolated to a complete basis.", "shared_terms": "Every method's value includes the same spin–orbit shift, from two-component X2C with Boettger's screening, in a split-valence basis, with 30% exact and 70% non-collinear Slater exchange, whose spin part is scaled where a transition metal's spin would otherwise change. In tests that scaling itself lowered a state by up to 0.14 eV (2% of an ionisation energy), and which states had it isn't recorded. The shift can also miss much of a degenerate level's lowering, which matters most in small radicals of heavy metals. Adiabatic values and thresholds are for 0 K, with the same unscaled zero-point energies. Vertical ones have none. An affinity is positive where the anion lies below the neutral.", "neutrals_whose_search_was_refined_in_PBE0-D3(BJ)_in_dft": ["Co(allyl)", "allyl"]}, "checks_against_measurements": ["On 24 measured vertical ionisation energies of transition metals' compounds (d⁰ and d¹⁰ halides and oxides, metallocenes and two carbonyls), ωB97M-V is off by a mean of 0.22 eV (2.3%), which passes the limit of 5% that was set beforehand, as do its trends. It had no case like this one, so this counts as unchecked.", "On 23 measured adiabatic ionisation energies of transition metals' compounds (small oxides, carbonyls, Cp compounds and three monofluorides), ωB97M-V is off by a mean of 0.22 eV (2.9%), which passes the limit of 5% that was set beforehand, as do its trends. It had no case like this one, so this counts as unchecked.", "On 36 measured adiabatic electron affinities of transition metals' compounds (mostly oxides and carbonyls, with only two halides), ωB97M-V is off by a mean of 0.20 eV (9.8%), which passes the limit of 12% that was set beforehand, as do its trends. It had no case like this one, so this counts as unchecked.", "On 14 measured vertical detachment energies (two thirds of them of metal halides' closed-shell anions), ωB97M-V is off by a mean of 0.13 eV (2.7%), but that is too few to judge. It gave no value for 1 more. Its mean signed error is -2.0%, and its largest is 0.22 eV. Its differences between related molecules are 17% off, and 5 of the 5 that are clearly not zero have the right sign. The other methods' mean errors are PBE0-D3(BJ) 11.1% on 14, r²SCAN-D4 15.0% on 14, B2GP-PLYP-D3(BJ) 5.4% on 14, CCSD(T) 1.2% on 14.", "On 16 measured thresholds of dissociative ionisation (of halomethanes, three hydrides and three carbonyls), ωB97M-V is off by a mean of 0.25 eV (2.1%), which passes the limit of 3% that was set beforehand, as do its trends. It had no case like this one, so this counts as unchecked.", "Vertical affinities and the other thresholds have no check of their own."], "check_of_the_search": "120 of these molecules, of up to 25 atoms, were drawn at random and calculated again from other starts, with twice the search. Of 63 main-group ones, 59 kept their ionisation energies and adiabatic affinity within 0.05 eV (about 0.5% of an ionisation energy), and in 1 a value changed by over 0.2 eV or only one search found the ion. Of 57 with a transition metal, 54 kept their ionisation energies and adiabatic affinity within 0.05 eV (about 0.5% of an ionisation energy), and in none a value changed by over 0.2 eV or only one search found the ion.", "check_in_a_second_code": "Psi4 1.11 repeated ωB97M-V's single points for 56 small molecules drawn at random, from its own first guess and with no search for the electronic state. Of 99 adiabatic ionisation energies and affinities, 88 agree within 0.02 eV (about 0.2% of an ionisation energy, or 1% of an affinity), and 9 differ by over 0.1 eV. In 8 of those Psi4's total energies are the higher, as they would be if it stopped in a higher state. The median difference is 0.3 meV. ", "doubts": ["Some of these results are doubtful; see the notes after them."], "ionisation": {"vertical_ionisation_energy": {"eV": {"ωB97M-V": 6.72, "PBE0-D3(BJ)": 6.69, "r²SCAN-D4": 6.65, "B2GP-PLYP-D3(BJ)": 6.8, "CCSD(T)": 6.68}, "agreement": "They agree on its sign, and span 0.15 eV (2% of ωB97M-V's).", "of_which_eV": {"spin–orbit": 0.05}}, "adiabatic_ionisation_energy": {"eV": {"ωB97M-V": 6.6, "PBE0-D3(BJ)": 6.59, "r²SCAN-D4": 6.54, "B2GP-PLYP-D3(BJ)": 6.71, "CCSD(T)": 6.55}, "agreement": "They agree on its sign, and span 0.17 eV (3% of ωB97M-V's).", "of_which_eV": {"zero-point": 0.04, "spin–orbit": 0.05}}, "the_ion's_relaxation_from_the_neutral's_structure_in_ωB97M-V_eV": -0.16, "the_orbital_that_is_emptied_in_ωB97M-V": {"percent_on": {"C 2p": 76, "Co 3d": 16, "beyond the free atoms' filled and partly filled shells": 6}, "rms_radius_Å": 1.8, "without_that_electron_it_is_a": "doublet"}}, "attachment": {"vertical_electron_affinity": {"eV": {"ωB97M-V": 0.58, "PBE0-D3(BJ)": 0.75, "r²SCAN-D4": 0.93, "B2GP-PLYP-D3(BJ)": 0.31, "CCSD(T)": 0.8}, "agreement": "They agree on its sign, and span 0.62 eV (107% of ωB97M-V's).", "of_which_eV": {"spin–orbit": -0.05}}, "adiabatic_electron_affinity": {"eV": {"ωB97M-V": 0.64, "PBE0-D3(BJ)": 0.78, "r²SCAN-D4": 0.91, "B2GP-PLYP-D3(BJ)": 0.05, "CCSD(T)": 0.78}, "agreement": "They leave its sign open, as one is within 0.05 eV of zero, and span 0.86 eV (134% of ωB97M-V's).", "of_which_eV": {"zero-point": 0.04, "spin–orbit": -0.05}}, "anion's_vertical_detachment_energy": {"eV": {"ωB97M-V": 0.71, "PBE0-D3(BJ)": 0.89, "r²SCAN-D4": 1.08, "B2GP-PLYP-D3(BJ)": 0.16, "CCSD(T)": 0.94}, "agreement": "They agree on its sign, and span 0.92 eV (130% of ωB97M-V's).", "of_which_eV": {"spin–orbit": -0.05}}, "the_ion's_relaxation_from_the_neutral's_structure_in_ωB97M-V_eV": -0.03, "the_extra_electron's_orbital_in_the_relaxed_anion_in_ωB97M-V": {"percent_on": {"Co 4s": 68, "C 2p": 5, "beyond the free atoms' filled and partly filled shells": 23}, "rms_radius_Å": 2.4, "without_that_electron_it_is_a": "triplet"}}, "breaking": {"a_threshold_is": "The least energy that an electron has to bring, for two parts at rest in their lowest forms. An ion can appear later than that, since no barrier or rate of breaking is calculated, and attachment happens only at the molecule's resonances, which aren't calculated either. A negative threshold means that the step gives out energy. To break a bond into neutrals or an ion pair, an electron usually has to excite the molecule first, which can take several eV more than the energy given. Only the breaks that are listed were calculated, and another, such as one within a ligand or the loss of H2 or HX, may need less.", "breaks": [{"parts": [{"species": "Co", "name": "cobalt atom", "spins": {"Co": "quartet", "Co⁺": "triplet", "Co⁻": "triplet"}, "in_ωB97M-V_eV": {"adiabatic ionisation energy": 7.25, "adiabatic electron affinity": 1.0}}, {"species": "allyl", "name": "allyl radical", "spins": {"allyl": "doublet", "allyl⁺": "singlet", "allyl⁻": "singlet"}, "in_ωB97M-V_eV": {"adiabatic ionisation energy": 8.01, "adiabatic electron affinity": 0.49}}], "thresholds": [{"bond dissociation energy at 0 K": "Co(allyl) → Co + allyl", "eV": {"ωB97M-V": 1.96, "PBE0-D3(BJ)": 1.73, "r²SCAN-D4": 1.82, "B2GP-PLYP-D3(BJ)": 1.83, "CCSD(T)": 2.17}, "agreement": "They agree on its sign, and span 0.44 eV (22% of ωB97M-V's).", "of_which_eV": {"zero-point": -0.06, "spin–orbit": 0.05}}, {"dissociative ionisation": "e⁻ + Co(allyl) → Co⁺ + allyl + 2 e⁻", "eV": {"ωB97M-V": 9.21, "PBE0-D3(BJ)": 9.35, "r²SCAN-D4": 9.8, "B2GP-PLYP-D3(BJ)": 9.25, "CCSD(T)": 9.56}, "agreement": "They agree on its sign, and span 0.59 eV (6% of ωB97M-V's).", "of_which_eV": {"zero-point": -0.06, "spin–orbit": -0.01}, "dissociation_energy_of_Co(allyl)⁺_into_these_in_ωB97M-V_eV": 2.62}, {"dissociative ionisation": "e⁻ + Co(allyl) → Co + allyl⁺ + 2 e⁻", "eV": {"ωB97M-V": 9.97, "PBE0-D3(BJ)": 9.92, "r²SCAN-D4": 10.13, "B2GP-PLYP-D3(BJ)": 9.81, "CCSD(T)": 10.26}, "agreement": "They agree on its sign, and span 0.45 eV (5% of ωB97M-V's).", "of_which_eV": {"zero-point": 0.0, "spin–orbit": 0.05}, "dissociation_energy_of_Co(allyl)⁺_into_these_in_ωB97M-V_eV": 3.38}, {"dissociative attachment": "e⁻ + Co(allyl) → Co⁻ + allyl", "eV": {"ωB97M-V": 0.97, "PBE0-D3(BJ)": 0.86, "r²SCAN-D4": 0.91, "B2GP-PLYP-D3(BJ)": 0.97, "CCSD(T)": 1.1}, "agreement": "They agree on its sign, and span 0.24 eV (25% of ωB97M-V's).", "of_which_eV": {"zero-point": -0.06, "spin–orbit": 0.05}, "dissociation_energy_of_Co(allyl)⁻_into_these_in_ωB97M-V_eV": 1.61}, {"dissociative attachment": "e⁻ + Co(allyl) → Co + allyl⁻", "eV": {"ωB97M-V": 1.48, "PBE0-D3(BJ)": 1.33, "r²SCAN-D4": 1.49, "B2GP-PLYP-D3(BJ)": 1.37, "CCSD(T)": 1.69}, "agreement": "They agree on its sign, and span 0.36 eV (24% of ωB97M-V's).", "of_which_eV": {"zero-point": -0.14, "spin–orbit": 0.05}, "dissociation_energy_of_Co(allyl)⁻_into_these_in_ωB97M-V_eV": 2.12}, {"ion pair": "e⁻ + Co(allyl) → Co⁺ + allyl⁻ + e⁻", "eV": {"ωB97M-V": 8.73, "PBE0-D3(BJ)": 8.95, "r²SCAN-D4": 9.47, "B2GP-PLYP-D3(BJ)": 8.78, "CCSD(T)": 9.09}, "agreement": "They agree on its sign, and span 0.74 eV (8% of ωB97M-V's).", "of_which_eV": {"zero-point": -0.14, "spin–orbit": -0.01}}]}], "notes": ["In ωB97M-V the lowest dissociative ionisation here is e⁻ + Co(allyl) → Co⁺ + allyl + 2 e⁻, at 9.21 eV. It's the lowest in the other methods too.", "In ωB97M-V the lowest dissociative attachment here is e⁻ + Co(allyl) → Co⁻ + allyl, at 0.97 eV. It's the lowest in the other methods too."]}, "structures": [{"species": "Co(allyl)", "spin": "triplet", "⟨S²⟩_in_ωB97M-V": 2.03, "spins_relaxed": ["singlet", "triplet", "quintet"], "electronic_energies_of_other_low_spins_over_this_one_eV": {"singlet": {"ωB97M-V": 0.49, "PBE0-D3(BJ)": 0.51, "r²SCAN-D4": 0.39, "B2GP-PLYP-D3(BJ)": 0.59, "note": "This is a mixture of spins (⟨S²⟩ is 0.86 in ωB97M-V), so the pure singlet's gap may differ much. It's probably about twice as large."}}, "in_ωB97X-D3(BJ)": {"parts": [{"part": "Co", "count": 1, "Hirshfeld_charge_e": 0.31, "Hirshfeld_spin": 1.92}, {"part": "allyl", "count": 1, "distances_Å": {"Co–C": [1.959, 2.094, 2.094]}, "Hirshfeld_charge_e": -0.31, "Hirshfeld_spin": 0.08}], "zero_point_energy_eV": 1.869, "atoms_Å": "Co 0.000 0.000 0.000; C 0.426 0.180 -2.043; C -0.047 1.360 -1.409; C 0.571 1.993 -0.297; H 1.501 0.011 -2.108; H -0.149 -0.231 -2.864; H -1.061 1.681 -1.657; H 0.099 2.872 0.125; H 1.658 1.974 -0.216"}}, {"species": "Co(allyl)⁺", "spin": "doublet", "⟨S²⟩_in_ωB97M-V": 1.15, "spins_relaxed": ["doublet", "quartet", "sextet"], "electronic_energies_of_other_low_spins_over_this_one_eV": {"quartet": {"ωB97M-V": 0.29, "PBE0-D3(BJ)": 0.23, "r²SCAN-D4": 0.39, "B2GP-PLYP-D3(BJ)": 0.3}}, "starts_relaxed": {"by the learned potential": 32, "by DFT": 5}, "in_ωB97X-D3(BJ)": {"parts": [{"part": "Co", "count": 1, "Hirshfeld_charge_e": 0.6, "Hirshfeld_spin": 1.53}, {"part": "allyl", "count": 1, "distances_Å": {"Co–C": [2.011, 2.076, 2.076]}, "Hirshfeld_charge_e": 0.39, "Hirshfeld_spin": -0.53}], "zero_point_energy_eV": 1.904, "atoms_Å": "Co 0.000 0.000 0.000; C 0.446 0.296 -2.006; C -0.081 1.447 -1.393; C 0.579 1.975 -0.269; H 1.519 0.109 -1.986; H -0.125 -0.241 -2.755; H -1.089 1.778 -1.636; H 0.111 2.745 0.334; H 1.658 1.867 -0.169"}}, {"species": "Co(allyl)⁻", "spin": "quartet", "⟨S²⟩_in_ωB97M-V": 3.78, "spins_relaxed": ["doublet", "quartet"], "electronic_energies_of_other_low_spins_over_this_one_eV": {"doublet": {"ωB97M-V": 0.12, "PBE0-D3(BJ)": 0.22, "r²SCAN-D4": 0.26, "B2GP-PLYP-D3(BJ)": -0.48, "note": "This is a mixture of spins (⟨S²⟩ is 1.74 in ωB97M-V), so the pure doublet's gap may differ much."}}, "starts_relaxed": {"by the learned potential": 28, "by DFT": 4}, "in_ωB97X-D3(BJ)": {"parts": [{"part": "Co", "count": 1, "Hirshfeld_charge_e": -0.38, "Hirshfeld_spin": 2.86}, {"part": "allyl", "count": 1, "distances_Å": {"Co–C": [2.039, 2.22, 2.224]}, "Hirshfeld_charge_e": -0.62, "Hirshfeld_spin": 0.14}], "zero_point_energy_eV": 1.832, "atoms_Å": "Co 0.000 0.000 0.000; C -0.175 2.126 -0.615; C -0.598 1.821 0.697; C -1.676 0.992 1.074; H -0.885 2.096 -1.440; H 0.683 2.774 -0.757; H 0.078 2.125 1.501; H -2.524 0.856 0.406; H -1.878 0.835 2.128"}}], "notes_on_the_results": {"doubts": ["ωB97M-V is 0.36 eV from CCSD(T) for e⁻ + Co(allyl) → Co⁺ + allyl⁻ + e⁻, so the main value is unsure.", "In ωB97M-V, Co(allyl)⁺ is a mixture of spins (⟨S²⟩ is 1.15, against 0.75 for a pure doublet), and no energy is corrected for that.", "The methods disagree on the spin of Co(allyl)⁻: the doublet is lower in B2GP-PLYP-D3(BJ), by up to 0.48 eV. The relaxed Co(allyl)⁻ is taken as the quartet in every method.", "In B2GP-PLYP-D3(BJ), Co(allyl)⁻ slid away from the electronic state that it started in.", "In ωB97M-V, Co(allyl)⁺ at the neutral's structure is a mixture of spins (⟨S²⟩ is 1.21, against 0.75 for a pure doublet), and no energy is corrected for that.", "In B2GP-PLYP-D3(BJ) the vertical affinity is above the adiabatic one, by up to 0.29 eV in electronic energy, which a method's own lowest structures and states couldn't give. These are single points on ωB97X-D3(BJ)'s, so at least one of the two values is poor there."]}, "run_times": ["ωB97X-D3(BJ) relaxations of a neutral species, with its vibrations, and its single points in four functionals and with spin–orbit coupling, and its ions at that structure, its Hartree–Fock orbitals and its dipole in small fields, in PySCF, 3 runs (1 to 9 atoms): 77 to 1,462 s each on 4 vCPUs (AMD EPYC).", "CCSD(T) in a quadruple-zeta basis, in PySCF, 6 runs (9 atoms): 339 to 955 s each on 16 vCPUs (AMD EPYC).", "search over the ions' shapes, conformers and spins, with the learned potential OrbMol-v2, 2 runs (8 to 9 atoms): 29 to 38 s each on 4 vCPUs (AMD EPYC).", "ωB97X-D3(BJ) relaxations of a cation, with its vibrations, and its single points in four functionals and with spin–orbit coupling, in PySCF, 3 runs (1 to 9 atoms): 26 to 1,373 s each on 4 vCPUs (AMD EPYC).", "ωB97X-D3(BJ) relaxations of an anion, with its vibrations, and its single points in four functionals and with spin–orbit coupling, in PySCF, 3 runs (1 to 9 atoms): 38 to 1,083 s each on 4 vCPUs (AMD EPYC).", "CCSD(T) in a quadruple-zeta basis, in PySCF, 6 runs (1 to 8 atoms): 13 to 119 s each on 4 vCPUs (AMD EPYC)."]}